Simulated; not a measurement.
{"material": "amorphous Ta₇₁Hf₂₉ oxide", "family": "optical oxide films and glasses", "design": {"base": "Ta", "second": "Hf", "second_percent": 29, "third": null, "third_percent": 0, "fourth": null, "fourth_percent": 0}, "nominal_atomic_percent": {"Hf": 8.64, "O": 70.19, "Ta": 21.16}, "method": "One cell of this glass, which learned potentials quenched from the melt and DFT then relaxed. One cell's values scatter about the glass's. Springs kept the hot anions from pairing. So fast a quench leaves more disorder than a real glass has, and the composition may really crystallise or unmix. VASP then calculated the cells in r²SCAN+rVV10 at one k-point, without spin. A learned potential proposes how the ions follow a strain or a field, and directions in which it slides are pinned. That can leave one cell's modulus a fifth too high. The moduli are Voigt's averages, an upper bound. Neighbours are counted within 1.32 times the cation's usual distance to its three nearest anions, and their means are over the cations. The mean bond length averages each kind of bond's median. The formation energy is from the elements' crystals and molecules, with no correction. The electrons' responses are plain r²SCAN's. The spectrum is of independent electrons on a finer mesh, with the empty bands raised by HSE06's shift. Tauc's line is fitted where α is 30,000 to 200,000 per cm, and no gap is given where it ends well below the cells' lowest transitions. The index is at 633 nm, from ε∞ in a finite field, with that spectrum's dispersion.", "check_against_measurements": {"summary": "Against measurements on dense films and bulk glasses of oxides and oxynitrides, this method's mean error, and its root-mean-square error in a change, were: density 1% low and 5% (45 cases); Young's modulus 18% low and 21% (29 cases); index 1% high and 3% (34 cases); dielectric constant κ 3% low and 37% (76 cases); Tauc gap 13% low and 23% (31 cases, and 1 with no value). Over amorphous materials of all sorts, they were 1% high and 2% for 50 bond lengths, and 1% high and 13% for 53 coordination numbers. No formation energy or thermal conductivity was compared.", "properties": {"density": {"bar": "met", "least_change_taken_as_resolved": "12%"}, "Young's modulus": {"bar": "missed, with an error in a change of 21% (23% among films), against a bar of 11% and 64% for predicting no change", "least_change_taken_as_resolved": "26%"}, "refractive index": {"bar": "missed, with an error in a change of 4.1% among films, against a bar of 3.5% and 19% for predicting no change", "least_change_taken_as_resolved": "7%"}, "dielectric constant κ": {"bar": "missed, with an error in a change of 37% (45% among films), against a bar of 15% and 90% for predicting no change", "least_change_taken_as_resolved": "57%"}, "Tauc gap": {"bar": "missed, with an error in a change of 23%, against a bar of 9% and 39% for predicting no change", "least_change_taken_as_resolved": "26%"}, "mean bond length": {"bar": "missed, with an error in a change of 2.7% among films, against a bar of 2% and 22% for predicting no change", "least_change_taken_as_resolved": "4%"}, "mean coordination number": {"bar": "missed, with an error in a change of 13% (15% among films), against a bar of 10% and 69% for predicting no change", "least_change_taken_as_resolved": "17%"}}}, "atoms_in_the_cell": {"Hf": 9, "O": 73, "Ta": 22}, "density_g_per_cm3": 7.653, "youngs_modulus_gpa": 87.229, "mean_coordination": 5.903, "mean_bond_length_angstrom": 2.011, "formation_energy_ev_per_atom": -3.186, "bulk_modulus_gpa": 70.078, "shear_modulus_gpa": 33.743, "failures": [], "structure_from_the_learned_potential": {"cubic_cell_side_angstrom": 11.38, "positions_angstrom": {"Hf": [[8.7, 9.667, 6.409], [10.682, 0.553, 10.794], [5.996, 3.689, 7.217], [1.004, 6.218, 5.197], [7.402, 5.213, 1.606], [0.685, 6.413, 8.749], [2.605, 1.328, 10.91], [3.337, 4.538, 9.002], [3.877, 7.446, 2.919]], "O": [[9.321, 5.125, 0.867], [5.414, 4.79, 9.11], [9.202, 0.426, 9.364], [4.666, 1.34, 10.896], [8.477, 5.39, 9.249], [2.75, 6.579, 9.302], [1.129, 2.105, 3.557], [0.229, 10.312, 2.487], [2.953, 4.091, 10.912], [1.209, 8.626, 8.755], [10.397, 2.969, 4.713], [2.88, 1.715, 5.307], [3.267, 2.407, 9.106], [10.226, 3.036, 2.246], [1.579, 6.74, 7.0], [3.763, 6.048, 1.527], [5.265, 7.519, 4.517], [6.568, 5.624, 6.691], [6.537, 7.43, 8.894], [9.558, 10.158, 4.706], [10.375, 9.84, 10.903], [8.808, 0.74, 3.36], [8.036, 9.753, 2.031], [7.95, 2.972, 6.883], [10.61, 4.855, 7.153], [2.438, 6.905, 4.147], [10.566, 2.212, 6.919], [10.702, 7.362, 5.398], [7.289, 4.168, 11.107], [5.22, 3.564, 1.037], [1.452, 4.528, 8.435], [8.238, 0.19, 6.749], [11.045, 4.745, 9.925], [1.445, 4.398, 1.858], [9.725, 0.235, 1.207], [5.901, 5.281, 2.987], [2.881, 11.252, 2.949], [3.714, 3.695, 3.278], [1.149, 4.214, 4.935], [9.496, 2.943, 8.947], [6.591, 9.118, 6.932], [9.602, 2.398, 11.354], [2.466, 9.256, 6.651], [0.948, 0.533, 0.553], [2.646, 0.184, 7.808], [10.895, 5.682, 3.5], [2.894, 2.148, 1.403], [4.484, 9.197, 8.867], [1.494, 2.529, 7.168], [6.796, 9.218, 10.871], [8.533, 9.25, 8.577], [7.52, 3.298, 2.567], [0.666, 2.029, 9.845], [5.394, 8.588, 1.999], [5.071, 1.572, 3.306], [6.721, 2.512, 9.171], [6.697, 6.625, 0.194], [4.419, 7.216, 7.036], [7.222, 1.397, 0.72], [7.894, 7.008, 2.42], [2.592, 8.672, 1.968], [5.96, 3.505, 5.201], [10.428, 7.36, 9.383], [10.635, 9.591, 7.158], [6.686, 11.303, 8.855], [0.67, 0.176, 5.869], [0.281, 10.946, 9.033], [8.767, 5.174, 4.891], [9.984, 8.328, 2.932], [8.052, 7.833, 5.319], [3.939, 3.859, 7.152], [5.3, 1.681, 7.087], [2.974, 10.783, 0.034]], "Ta": [[6.446, 9.473, 9.0], [9.747, 10.295, 2.854], [3.15, 8.118, 8.038], [9.415, 3.899, 6.075], [9.423, 7.01, 4.11], [9.387, 4.176, 10.626], [6.808, 5.885, 9.795], [8.803, 1.809, 1.881], [7.015, 8.433, 1.259], [6.155, 7.358, 6.097], [10.386, 9.206, 9.185], [0.19, 3.921, 3.148], [5.732, 3.456, 3.431], [3.478, 1.819, 7.269], [3.308, 4.265, 1.344], [1.95, 10.375, 1.593], [0.681, 2.034, 5.522], [1.125, 10.422, 7.378], [8.047, 1.281, 8.257], [3.201, 1.691, 3.347], [0.015, 3.166, 8.48], [6.109, 2.41, 11.065]]}}, "structure_relaxed_by_dft": {"cubic_cell_side_angstrom": 11.359, "positions_angstrom": {"Hf": [[8.655, 9.646, 6.403], [10.667, 0.55, 10.782], [5.991, 3.679, 7.219], [1.007, 6.203, 5.198], [7.396, 5.215, 1.604], [0.653, 6.39, 8.739], [2.597, 1.34, 10.876], [3.331, 4.527, 8.982], [3.884, 7.426, 2.916]], "O": [[9.314, 5.117, 0.869], [5.395, 4.775, 9.121], [9.238, 0.423, 9.301], [4.651, 1.341, 10.879], [8.47, 5.387, 9.229], [2.723, 6.559, 9.314], [1.139, 2.115, 3.523], [0.247, 10.297, 2.499], [2.941, 4.048, 10.883], [1.164, 8.585, 8.738], [10.38, 2.973, 4.692], [2.86, 1.719, 5.291], [3.263, 2.402, 9.077], [10.216, 3.026, 2.23], [1.595, 6.716, 6.997], [3.763, 6.046, 1.508], [5.251, 7.493, 4.541], [6.585, 5.6, 6.729], [6.532, 7.422, 8.839], [9.511, 10.108, 4.7], [10.355, 9.817, 10.897], [8.806, 0.743, 3.365], [8.025, 9.745, 2.019], [7.936, 2.952, 6.868], [10.6, 4.881, 7.138], [2.441, 6.879, 4.14], [10.541, 2.232, 6.896], [10.696, 7.372, 5.407], [7.284, 4.166, 11.085], [5.222, 3.572, 1.038], [1.454, 4.522, 8.411], [8.211, 0.197, 6.718], [11.037, 4.742, 9.912], [1.441, 4.427, 1.845], [9.71, 0.229, 1.21], [5.893, 5.292, 2.977], [2.893, 11.217, 2.938], [3.71, 3.698, 3.271], [1.157, 4.196, 4.933], [9.474, 2.957, 8.923], [6.552, 9.122, 6.914], [9.578, 2.382, 11.328], [2.446, 9.221, 6.657], [0.956, 0.54, 0.556], [2.643, 0.177, 7.772], [10.877, 5.685, 3.502], [2.894, 2.154, 1.401], [4.468, 9.17, 8.863], [1.489, 2.516, 7.168], [6.764, 9.199, 10.851], [8.499, 9.237, 8.564], [7.513, 3.299, 2.562], [0.663, 2.029, 9.83], [5.37, 8.602, 2.033], [5.074, 1.578, 3.3], [6.714, 2.523, 9.146], [6.686, 6.623, 0.193], [4.406, 7.163, 7.052], [7.205, 1.389, 0.71], [7.881, 7.01, 2.413], [2.583, 8.631, 1.949], [5.962, 3.508, 5.203], [10.379, 7.342, 9.39], [10.593, 9.608, 7.156], [6.683, 11.3, 8.855], [0.651, 0.179, 5.84], [0.325, 10.908, 9.044], [8.753, 5.171, 4.877], [9.975, 8.31, 2.905], [8.033, 7.793, 5.338], [3.94, 3.847, 7.134], [5.311, 1.663, 7.071], [2.968, 10.76, 0.006]], "Ta": [[6.421, 9.464, 8.991], [9.734, 10.268, 2.847], [3.134, 8.072, 8.042], [9.401, 3.898, 6.071], [9.417, 7.006, 4.119], [9.364, 4.167, 10.6], [6.796, 5.887, 9.77], [8.78, 1.805, 1.876], [6.983, 8.427, 1.267], [6.146, 7.338, 6.12], [10.365, 9.191, 9.169], [0.192, 3.917, 3.139], [5.723, 3.455, 3.431], [3.481, 1.807, 7.237], [3.294, 4.259, 1.336], [1.956, 10.341, 1.574], [0.684, 2.037, 5.503], [1.11, 10.399, 7.356], [8.036, 1.276, 8.228], [3.195, 1.681, 3.325], [0.031, 3.169, 8.462], [6.093, 2.416, 11.04]]}}, "run_times": ["melt and quench on the learned potential PET-MAD-S 1.6 (with VASP's single points, to correct its pressure), 6 runs (104 atoms): 3,588 to 7,774 s each on 4 vCPUs (AMD EPYC, Intel Xeon).", "r²SCAN+rVV10 relaxation in VASP, 6 runs (104 atoms): 629 to 4,258 s each on 16 vCPUs (AMD EPYC).", "r²SCAN response to a field in VASP, 4 runs (104 atoms): 1,179 to 2,718 s each on 16 vCPUs (AMD EPYC, Intel Xeon).", "r²SCAN+rVV10 force constants in VASP, 4 runs (104 atoms): 636 to 1,041 s each on 16 vCPUs (AMD EPYC, Intel Xeon).", "r²SCAN+rVV10 elastic constants in VASP, 6 runs (104 atoms): 995 to 1,721 s each on 16 vCPUs (AMD EPYC).", "HSE06 levels in VASP, 4 runs (104 atoms): 279 to 391 s each on 16 vCPUs (AMD EPYC, Intel Xeon).", "r²SCAN optical spectrum in VASP, 4 runs (104 atoms): 546 to 1,014 s each on 16 vCPUs (AMD EPYC)."]}